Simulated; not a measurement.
{"formula": "TlH2I4", "space_group": "P1", "property": "orbital make-up of the electronic states", "method": {"name": "r²SCAN+rVV10, with Löwdin's projections of the states", "program": "our DFT code", "known_error": "In our tests on 61 crystals, our DFT code and VASP agreed within 0.05 eV on a centre and 1 point on a share nine times in ten, but another choice of orbitals often changes a share by 10 to 60% of itself, and typically moves a centre by 0.1 eV, or by 0.3 for an early metal's d and 0.7 for a metal's p."}, "notes": ["Our DFT code projects the states on free atoms' orbitals, made orthogonal by Löwdin's method, and our own script averages over energy, so counts and shares are approximate.", "A shell's centre is the mean energy of the middle 80% of its filled states, over all its element's atoms, and its marks are the means around their 10% and 90% points. Its count includes its share of the bonds, so a formally empty shell has one too.", "Energies are from the valence-band top, and states are counted down to −12 eV, or −17 for Tl 6s, Tl 6p and I 5p. A shell may have gaps between its marks, so its centre is a mean and needn't be a level. Weight in a distant band can pull a mark far out, and the centre too.", "The shares of the highest filled and the lowest empty state are means over any states that are degenerate with them. Those within 0.3 eV can differ, since a flatter band nearby can outweigh that state.", "The rest of the states lies in shells that aren't named, such as most elements' outer s, or in no orbital, as between the atoms.", "These states are calculated without spin–orbit coupling, which would split I 5p and Tl 6p.", "The remaining notes are on the crystal's structure and ground state.", "The gap of a halide in r²SCAN+rVV10 is typically 25 to 35% too narrow, by our tests."], "caution": "The crystal's structure or ground state is in some doubt; see the notes after the results.", "structure": {"cell": {"a": 8.199, "b": 8.278, "c": 9.045, "alpha": 105.88, "beta": 104.17, "gamma": 111.89}, "sites": [["Tl", "1a", 0, 0, 0], ["Tl", "1a", 0.3291, 0.4556, -0.0632], ["H", "1a", -0.1274, 0.7788, 0.2723], ["H", "1a", 0.3984, 0.9813, 0.3616], ["H", "1a", 0.6776, 0.1708, 0.1371], ["H", "1a", 0.7367, 0.511, 0.5388], ["I", "1a", 0.3789, 0.1767, 0.4189], ["I", "1a", 0.4059, 0.1411, 0.8889], ["I", "1a", 0.434, 0.6451, 0.2797], ["I", "1a", 0.4813, 0.6826, 0.7759], ["I", "1a", 0.8397, 0.1805, 0.293], ["I", "1a", 0.9429, 0.7021, 0.6189], ["I", "1a", 0.9031, 0.6334, 0.1331], ["I", "1a", 0.9232, 0.2709, 0.7867]], "relaxed_in": "r²SCAN+rVV10", "starting_structure": "a calculated one from the Alexandria database"}, "values": {"filled_shells": {"Tl 6s": {"electrons_per_atom": 1.6, "centre_eV": -4.72, "lower_mark_eV": -7.6, "upper_mark_eV": -1.0}, "Tl 6p": {"electrons_per_atom": 1.3, "centre_eV": null, "lower_mark_eV": null, "upper_mark_eV": -1.2}, "H 1s": {"electrons_per_atom": 0.6, "centre_eV": -4.71, "lower_mark_eV": -5.0, "upper_mark_eV": -3.7}, "I 5p": {"electrons_per_atom": 5.2, "centre_eV": -1.56, "lower_mark_eV": -4.3, "upper_mark_eV": -0.5}}, "shares_within_0.3_eV_of_the_valence_band_top_percent": {"I 5p": 85, "Tl 6s": 13, "Tl 6p": 1, "the rest": 1}, "shares_within_0.3_eV_of_the_conduction_band_bottom_percent": {"I 5p": 60, "Tl 6s": 34, "Tl 6p": 1, "the rest": 4}, "shares_of_the_highest_filled_state_percent": {"I 5p": 83, "Tl 6s": 16, "the rest": 1}, "shares_of_the_lowest_empty_state_percent": {"I 5p": 59, "Tl 6s": 35, "Tl 6p": 1, "H 1s": 1, "the rest": 5}}, "ground_state": {"method": "r²SCAN+rVV10", "program": "our DFT code", "energy_above_hull_meV_per_atom": 58, "magnetic_order": "none"}, "notes_on_the_results": {"notes": ["Part of Tl 6p lies far down, among the s bands, which pull its lower mark down to −12.3 eV, and can pull its centre too, which comes out at −4.13 eV, so neither is given as a value.", "The remaining notes are on the crystal's structure and ground state.", "The crystal's relaxation moved far from the starting structure."]}, "run_times": {"this_property": ["Our DFT code, r²SCAN+rVV10 single point with density of states (14 atoms, 48 k-points, 448-point k-mesh for the density of states): 76 s on 16 vCPUs (AMD EPYC)."]}}